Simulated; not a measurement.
{"formula": "LaPtAlGe", "space_group": "Cmcm", "property": "relaxed structure and formation energy", "method": {"name": "r²SCAN", "program": "dft", "known_error": "On alloys and other crystals with few anions or none in our tests, it missed measured formation enthalpies by 0.05 eV per atom and volumes by 1.5% on average. Its competing phases and elements may have used any of our builds. Put on one zero, their energies agreed within 0.13 meV per atom in nine of ten, but about one magnetic run in fifty ended in another state."}, "notes": ["A learned potential took the relaxation's first steps, and DFT finished it. No distortion of lower symmetry was looked for, except any that an order of spins or orbitals brings, so the crystal may be unstable against one.", "The values with spin–orbit coupling rest on a further run, with no atom moved. All the others leave it out.", "The hull is built from a list of measured and predicted phases of these elements, in the same method. Most of those were relaxed by a learned potential and then loosely by DFT, which in a few left the potential's cell as it was.", "In our tests the cohesive energies of 22 transition metals missed by 0.4 eV per atom on average, and a compound carries its elements' errors in proportion.", "The states at the Fermi level are averaged over about 0.1 eV.", "The formation energy is relative to double hcp La, fcc Pt, fcc Al and diamond Ge.", "Our list of phases has no other structure of this formula, so none was compared."], "values": {"formation_energy_eV_per_atom": -1.129, "energy_above_hull_meV_per_atom": 0, "cohesive_energy_eV_per_atom": 5.4, "band_gap_eV": 0.0, "states_at_fermi_level_per_eV_per_atom": 0.58, "unenhanced_sommerfeld_coefficient_mJ_per_K2_per_mol_of_atoms": 1.36, "density_g_per_cm3": 8.53, "volume_Å3_per_atom": 21.1, "magnetic_order": "none", "formation_energy_with_spin_orbit_eV_per_atom": -1.125, "band_gap_with_spin_orbit_eV": 0.0, "states_at_fermi_level_with_spin_orbit_per_eV_per_atom": 0.59, "dimensions_of_bonding": 3, "is_polar": false, "nearest_neighbours_Å": {"Pt–Ge": 2.47, "Pt–Al": 2.53, "La–Ge": 3.27}, "neighbours": {"La": "6 Ge (4 at 3.27 and 2 at 3.36 Å), 4 Pt at 3.33 Å and 4 Al (2 at 3.42 and 2 at 3.43 Å)", "Pt": "1 Ge at 2.47 Å, 4 Al (2 at 2.53 and 2 at 2.56 Å) and 4 La at 3.33 Å", "Al": "4 Pt (2 at 2.53 and 2 at 2.56 Å), 4 Al at 3.06 Å and 4 La (2 at 3.42 and 2 at 3.43 Å)", "Ge": "1 Pt at 2.47 Å, 2 Ge at 2.57 Å and 6 La (4 at 3.27 and 2 at 3.36 Å)"}, "lowest_mixture_of_other_formulas": [{"formula": "LaPtAl2Ge", "space_group": "I4mm", "share_of_atoms": 0.625, "formation_energy_eV_per_atom": -1.044, "structure_is_from": "OQMD"}, {"formula": "LaPtGe", "space_group": "I4_1md", "share_of_atoms": 0.375, "formation_energy_eV_per_atom": -1.206, "structure_is_from": "the Materials Project"}], "energy_above_that_mixture_meV_per_atom": -25}, "structure": {"cell": {"a": 4.353, "b": 18.045, "c": 4.298}, "sites": [["La", "4c", 0, 0.1028, 0.25], ["Pt", "4c", 0, 0.3241, 0.25], ["Al", "4c", 0, 0.7499, 0.25], ["Ge", "4c", 0, 0.4608, 0.25]], "relaxed_in": "r²SCAN", "before_relaxation": {"source": "a guess, made by putting other elements into another crystal's structure, and relaxing or resizing it with learned potentials", "space_group": "Cmcm", "cell": {"a": 4.35, "b": 18.062, "c": 4.298}, "sites": [["La", "4c", 0, 0.0992, 0.25], ["Pt", "4c", 0, 0.3227, 0.25], ["Al", "4c", 0, 0.7503, 0.25], ["Ge", "4c", 0, 0.4612, 0.25]]}}, "notes_on_the_results": {"notes": ["The relaxed crystal is itself among the listed phases, one built by analogy with a form of LaPtGeSi.", "No lower state came from starting with parallel or opposed spins."]}, "run_times": {"relaxation_and_ground_state": ["The learned potential PET-MAD, first guess at the structure, which DFT may not use (8 atoms): 8 s on 4 vCPUs (AMD EPYC).", "r²SCAN single point, 9 runs (8 atoms): from 6 s (216 k-points, light settings) to 16 s (512 k-points) on 4 vCPUs (AMD EPYC), summing to 1.7 min.", "r²SCAN single point, 4 runs (16 atoms, spin-polarised, light settings): from 12 s (100 k-points) to 17 s (98 k-points) on 16 vCPUs (AMD EPYC), summing to 55 s.", "r²SCAN relaxation (8 atoms, 280 k-points, 6 steps): 8 s on 16 vCPUs (AMD EPYC).", "r²SCAN single point with band energies (8 atoms, 270 k-points, bands at 238 k-points): 10 s on 16 vCPUs (AMD EPYC).", "r²SCAN single point with density of states (8 atoms, 100 k-points, 800-point k-mesh for the density of states): 21 s on 4 vCPUs (AMD EPYC).", "r²SCAN+SOC single point with density of states (8 atoms, 100 k-points, 800-point k-mesh for the density of states): 23 s on 16 vCPUs (AMD EPYC).", "Together these used 34 vCPU-minutes."]}}